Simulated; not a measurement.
{"formula": "Ca2CoC", "space_group": "I-42d", "property": "band gap", "method": {"name": "HSE06, without phonons or spin–orbit coupling", "program": "dft", "known_error": "In our tests on 44 magnetic insulators of 3d metals, HSE06 missed the measured gap, mostly an edge of absorption, by 0.7 eV on average, and was usually too wide."}, "notes": ["Whether the gap is direct is judged in the zone of the magnetic cell, which is twice as large as the crystal's primitive cell and folds its bands.", "HSE06 can open a false gap in a magnetic chalcogenide, pnictide or intermetallic compound of V, Cr, Fe, Co or Ni that is really a metal, or make a real gap far too wide: in one of our tests three times the measured one.", "The remaining notes are on the crystal's structure and ground state.", "r²SCAN puts the magnetic metals Cr, Fe and Co too low in energy beside many of their compounds, so one that has been made can seem unstable, most of all where that element is among its competing phases.", "r²SCAN can give a metal moments that are too large, or that the real one lacks, and can choose the wrong order."], "caution": "The crystal's structure or ground state is in some doubt; see the notes after the results.", "structure": {"cell": {"a": 9.94, "c": 3.616}, "sites": [["Ca", "8d", 0.4521, 0.25, 0.125], ["Co", "4a", 0, 0, 0], ["C", "4b", 0, 0, 0.5]], "relaxed_in": "r²SCAN", "starting_structure": "a calculated one from the Alexandria database"}, "values": {"band_gap_eV": 0.31, "gap_type": "indirect", "least_direct_gap_eV": 0.47}, "ground_state": {"method": "r²SCAN", "program": "dft", "energy_above_hull_meV_per_atom": 84, "band_gap_eV": 0.0, "magnetic_order": "antiferromagnetic"}, "notes_on_the_results": {"notes": ["The remaining notes are on the crystal's structure and ground state.", "In its magnetic order, a distortion strains the crystal by up to 0.8% and shifts atoms by up to 0.04 Å, which is averaged out in the structure that is given."]}, "run_times": {"this_property": ["HSE06 single point with band energies, 2 runs (16 atoms, 48 k-points, spin-polarised): 2.5 min (bands at 7 k-points) and 3.0 min (bands at 5 k-points) on 16 vCPUs.", "HSE06 single point (16 atoms, 48 k-points, spin-polarised): 87 s on 16 vCPUs (AMD EPYC).", "Together these used 1.8 vCPU-hours."]}}